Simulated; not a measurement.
{"formula": "Y3Ag3ZrTe8", "space_group": "R-3m", "property": "spin–orbit splittings at the band edges", "method": {"name": "r²SCAN with spin–orbit coupling", "program": "dft", "known_error": "In our tests on 11 semiconductors with no atom heavier than tellurium, r²SCAN's split-off energies were typically 5% under the measured ones (in Carrier and Wei, arXiv:cond-mat/0403409), while its gaps are usually too narrow, and its spin splittings have had only one test against measurement (Sakano et al., arXiv:1205.3005)."}, "notes": ["The bands, and so the gap, were made self-consistent with spin–orbit coupling, with no atom moved.", "The crystal has an inversion, which with time reversal keeps every level twofold, so no band's spins are split.", "Coordinates of k are in the reciprocal axes of the conventional cell.", "The remaining notes are on the crystal's structure and ground state.", "r²SCAN+rVV10 puts Cu's and Ag's filled d levels too high, so such a compound's gap is typically 0.6 to 1.1 eV too narrow, and can close.", "With spin–orbit coupling a gap in r²SCAN+rVV10 is usually too narrow, so it needn't be nearer the real one than the gap without."], "structure": {"cell": {"a": 8.616, "c": 21.084}, "sites": [["Ag", "9d", 0.5, 0, 0.5], ["Y", "9e", 0.5, 0, 0], ["Zr", "3a", 0, 0, 0], ["Te", "6c", 0, 0, 0.2474], ["Te", "18h", 0.1605, 0.8395, 0.082]], "relaxed_in": "r²SCAN+rVV10", "starting_structure": "a calculated one from the Alexandria database"}, "values": {"r²SCAN_gap_without_the_coupling_eV": 0.6, "r²SCAN_gap_with_the_coupling_eV": 0.35, "valence_top_at": "zone-boundary point k = (0, 0, 1.5)", "conduction_bottom_at": "Γ", "valence_spin_splitting_meV": 0, "valence_spin_splitting_coefficient_α_eV_Å": 0, "conduction_spin_splitting_meV": 0, "conduction_spin_splitting_coefficient_α_eV_Å": 0}, "ground_state": {"method": "r²SCAN+rVV10", "program": "dft", "energy_above_hull_meV_per_atom": 72, "magnetic_order": "none"}, "notes_on_the_results": {"notes": ["Without the coupling, the conduction edge at Γ has three levels within 166 meV. With it, the second pair of levels there lies 7.1 meV higher than the first, and the third 171 meV higher. The closest fit to one threefold level has a split-off energy of 11 meV. That doesn't count as a value, since unrelated levels can fit so small an energy by chance.", "Without the coupling, the valence edge isn't a threefold level that lies clear of the other bands, so it gets no split-off energy."]}, "run_times": {"this_property": ["r²SCAN single point, 2 runs (15 atoms): 8 s (3×3×3 k-mesh) and 23 s (108 k-points) on 4 vCPUs.", "r²SCAN single point with band energies (15 atoms, 4×4×4 k-mesh, bands at 51 k-points): 13 s on 16 vCPUs (AMD EPYC).", "r²SCAN single point with band energies (15 atoms, 4×4×4 k-mesh, bands at 14 k-points): 30 s on 4 vCPUs (AMD EPYC).", "r²SCAN+SOC single point with band energies (15 atoms, 50 k-points, with a search for the band edges over many further k-points): 57 s on 16 vCPUs (Intel Xeon).", "Together these used 23 vCPU-minutes."]}}